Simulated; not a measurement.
{"formula": "V2MnCo9", "space_group": "P4/mmm", "property": "magnetic ground state among collinear orders", "method": {"name": "r²SCAN", "program": "dft", "known_error": "On metals of V to Ni other than oxides and halides in our tests, it told rightly whether a magnet has a net moment or is an antiferromagnet in 82 of 96, made strong magnets' net moments 14% too large on average, and gave moments to 13 of 22 that have no magnetic order. Its competing phases and elements may have used any of our builds. Put on one zero, their energies agreed within 0.13 meV per atom in nine of ten, but about one magnetic run in fifty ended in another state."}, "notes": ["The moments are spins alone, and a site's is that within a sphere whose radius is about 0.4 of its atom's shortest bond.", "A label such as Co1 counts that element's sites, in the structure's order.", "Moments that are too large can reverse the polarisation's sign, as they do in iron.", "r²SCAN puts the magnetic metals Cr, Fe and Co too low in energy beside many of their compounds, so one that has been made can seem unstable, most of all where that element is among its competing phases.", "In our tests r²SCAN made most magnetic metals' net moments too large, a few by over half. A weak moment can be several times too large, and even a large one may not be real."], "caution": "Some of these results are doubtful; see the notes after them.", "structure": {"cell": {"a": 3.542, "c": 10.718}, "sites": [["V", "2g", 0, 0, 0.3353], ["Mn", "1a", 0, 0, 0], ["Co", "1c", 0.5, 0.5, 0], ["Co", "2e", 0, 0.5, 0.5], ["Co", "2h", 0.5, 0.5, 0.3372], ["Co", "4i", 0, 0.5, 0.1727]], "relaxed_in": "r²SCAN", "starting_structure": "a calculated one from the Alexandria database"}, "values": {"magnetic_order": "ferrimagnetic", "kind_of_order_is_decided_in_this_method": true, "net_moment_μB_per_formula_unit": 13.27, "magnetisation_T": 1.15, "site_moments_μB": {"V": -1.26, "Mn": 3.52, "Co1": 1.84, "Co2": 1.22, "Co3": 1.31, "Co4": 1.65}, "spin_polarisation_at_fermi_level_percent": -75, "list_of_orders": [{"order": "the ground state's order (spins opposed in all of the Co4–V pairs at 2.48 Å, none of the Co2–Co3 pairs at 2.49 Å, none of the Co3–Co4 pairs at 2.50 Å, none of the Co1–Mn pairs at 2.50 Å and none of the Co4–Mn pairs at 2.56 Å)", "energy_meV_per_magnetic_atom": 0}, {"order": "spins opposed in all of the Co4–V pairs at 2.48 Å, none of the Co2–Co3 pairs at 2.49 Å, none of the Co3–Co4 pairs at 2.50 Å, all of the Co1–Mn pairs at 2.50 Å and none of the Co4–Mn pairs at 2.56 Å", "energy_meV_per_magnetic_atom": 40}, {"order": "spins opposed in all of the Co4–V pairs at 2.48 Å, none of the Co2–Co3 pairs at 2.49 Å, none of the Co3–Co4 pairs at 2.50 Å, all of the Co1–Mn pairs at 2.50 Å and all of the Co4–Mn pairs at 2.56 Å", "energy_meV_per_magnetic_atom": 43}]}, "ground_state": {"method": "r²SCAN", "program": "dft", "energy_above_hull_meV_per_atom": 91}, "notes_on_the_results": {"notes": ["By their coarse meshes of k-points, the list's energies can be several meV off.", "The polarisation is averaged over about 0.1 eV, and is negative since it favours the minority spin.", "Spins are opposed in all of the Co4–V pairs at 2.48 Å and in none of the Co2–Co3 pairs at 2.49 Å.", "This is the lowest state found from 63 collinear starts. The list's distances and energies, per V or Mn or Co atom, are from rougher runs with fewer k-points, on the structure relaxed from parallel spins. Some spins of a parallel start turned over by themselves, so there is no relaxed parallel state to compare with. One of the rougher runs did end with its spins parallel on Mn, Co1 and Co4 with Co2 and Co3 opposed (0.1 μB on V), at +46 on the list's scale. The list leaves out further states, from +46 up."]}}